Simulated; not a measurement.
{"formula": "ThNAt", "space_group": "P4/nmm", "property": "band gap", "method": {"name": "HSE06, without phonons or spin–orbit coupling, but for the values that name the coupling", "program": "dft", "known_error": "We have no test against measurement on compounds of At, and in our tests on ten ionic halides to which it gave 4 to 6 eV, HSE06 was 1.1 to 2.6 eV narrower than the measured band gap."}, "notes": ["The change that spin–orbit coupling makes to the gap is from HSE06 made self-consistent with it.", "The remaining notes are on the crystal's structure and ground state.", "Nearly all the compounds of At from which the hull is built are copies of like elements' compounds, so a missing competing phase is likelier than usual.", "Spin–orbit coupling, left out unless a result names it, is strong in At. In our r²SCAN tests it raised four astatides' formation energies by 0.2 eV per At atom, lowered KAtF₄'s by as much, and narrowed the astatides' gaps by up to 0.9 eV."], "values": {"band_gap_eV": 3.53, "gap_type": "direct", "valence_top_at": "Γ", "conduction_bottom_at": "Γ", "least_direct_gap_eV": 3.53, "band_gap_with_spin_orbit_eV": 2.71, "least_direct_gap_with_spin_orbit_eV": 2.71}, "structure": {"origin_choice": 2, "cell": {"a": 4.134, "c": 9.618}, "sites": [["Th", "2c", 0.25, 0.25, 0.1169], ["N", "2a", 0.75, 0.25, 0], ["At", "2c", 0.25, 0.25, 0.6655]], "relaxed_in": "r²SCAN+rVV10", "starting_structure": "a guess, made by putting other elements into another crystal's structure, with its cell estimated from like compounds, by learned potentials and a fit to DFT's volumes"}, "ground_state": {"method": "r²SCAN+rVV10", "program": "dft", "energy_above_hull_meV_per_atom": 0, "band_gap_eV": 2.9, "band_gap_with_spin_orbit_eV": 2.19, "magnetic_order": "none"}, "run_times": {"this_property": ["HSE06 single point with band energies (6 atoms, 64 k-points, bands at 1 k-point): 20 s on 16 vCPUs (Intel Xeon).", "HSE06 single point (6 atoms, 32 k-points): 5 s on 16 vCPUs (AMD EPYC).", "HSE06+SOC single point (6 atoms, 32 k-points): 1.7 min on 16 vCPUs (Intel Xeon).", "Together these used 34 vCPU-minutes."]}}